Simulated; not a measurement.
{"property": "capture of carriers at a defect's level", "host": "monoclinic HfO₂", "formula": "HfO2", "space_group": "P2_1/c", "defect": "C on a site of O next to S on a site of O", "symbol": "C_O–S_O", "level": "(+3/+2)", "lies_on": "site 2 of O's 2 kinds (3 Hf at a mean 2.08 Å in the crystal) and site 2 of O's 2 kinds (3 Hf at a mean 2.08 Å in the crystal)", "series": ["Capture at the levels of C_O–S_O in monoclinic HfO₂", "Capture at the (+3/+2) level of C_O in monoclinic HfO₂, alone and with a neighbouring defect", "Capture at the (+3/+2) level of S_O in monoclinic HfO₂, alone and with a neighbouring defect"], "method": "Every value is calculated by DFT, and not measured, in our plane-wave PAW DFT code. Each is under its method's name: the screened hybrid HSE06; DD-r²SCAN, which is r²SCAN with a share of 1/ε∞ = 0.22 of unscreened exact exchange; the middle-range hybrid HISS; or plain r²SCAN, whose gap is too narrow. The cell has 144 sites, on r²SCAN's lattice, with one mean-value k-point and smooth cutoffs centred on 510 eV (HSE06 and HISS) and 540 eV (DD-r²SCAN and r²SCAN). Each charge's start came from a search of many sites, shapes and spins in r²SCAN and HSE06, on an earlier build. HSE06 relaxed those starts. To find two states that a downhill path joins, one charge's structure is then given the other charge and relaxed. Each method relaxed both states at those spins, and followed each along the line through the minima, with closed shells kept unpolarised. Lower electronic states were searched for at both minima's structures, and not at the other points. The points take a looser SCF tolerance than the default, which moved a test's energy by under 0.2 meV. Where the carrier leaves its orbital on the defect, the difference of the two curves is extended as a straight line. Levels have Kumagai and Oba's correction (Phys. Rev. B 89, 195205), and count from that method's own band edges. The ions beyond the cell are added, as a second vibration that a point charge displaces, to the relaxation energies, Huang–Rhys factors, light, barriers and cross-sections. Cross-sections follow Alkauskas, Yan and Van de Walle (Phys. Rev. B 90, 075202), on each method's anharmonic curves. All take HSE06's electron–phonon coupling with the bands within 26 meV of the edge, uncorrected for the cell's charge, and a point charge's Sommerfeld factor at HSE06's harmonic mean mass. That analysis is by our own code. There is no spin–orbit coupling, dispersion term, vibrational entropy or narrowing of the gap by vibrations.", "lab_check": {"result": "This kind missed most of the marks that were set before it was compared with measurements. Only its levels passed. The figures are HSE06's, mostly for Si, Ge and GaN, and no gate oxide or silicon nitride was checked.", "levels": "Passed in HSE06 and DD-r²SCAN, and missed in the other two. 55 of 57 were found, and missed by 0.13 eV on average (10% of the gap), and by up to 0.67. DD-r²SCAN's missed by 0.13, HISS's by 0.18 and r²SCAN's by 0.28. Differences within a host missed by 0.14 eV, which is 90% of their mean size, though those over 0.2 eV had the right sign in 93% of pairs. The only three in oxides (Ga₂O₃ and ZnO) were all about 0.4 eV too shallow (34 to 71% of their depth). HSE06's gaps of GaN and AlN are 8% too narrow, and the other hybrids' 5 to 16% too wide. Oxides' gaps may be further off.", "relaxation_energies": "Missed. 20 were too large by 0.17 eV on average (53% of the measured mean), as an offset and not a factor, and the other hybrids' were larger still. In GaN about 0.07 eV of that comes from how the measured ones are defined. Changes within a host were good to 28%, and those over 0.1 eV had the right sign in 96% of pairs. Ten phonon energies were 37% too low, largely as they leave out the ions beyond the cell.", "light": "Missed. All 16 energies were too low, by 0.45 eV on average (17%; DD-r²SCAN's missed by 12% and HISS's by 11%) and by up to 1.3 in ZnO, though changes over 0.2 eV within a host all had the right sign. Ten widths in GaN were within 11% on average, but their order was unreliable.", "cross_sections": "Missed badly. 30 of 44 got a value. The 16 that release under three times their relaxation energy were off by a median factor of 10, and by up to 10⁵. The other 14 were off by a median factor of about 6,000, and by up to 10¹⁰ or more, nearly all too low, as were all 7 at attractive centres.", "barriers": "Missed. The cross-sections' own had a value for only 11, which missed by 0.02 eV on average, or as much as their size. Of the 16 classical barriers on the curves, 8 were under 0.1 eV, and the rest were 0.12 to 2.3 eV. So a high barrier or a small cross-section here doesn't show that the real capture is slow."}, "known_error": "A random sample, of 69 levels of 25 defects, was repeated in HSE06 in a cell about twice as large, at one k-point. In gaps over 2 eV the levels moved by 0.3% of the gap on average, the relaxation energies by 1.5% of their mean and the barriers by 5% of theirs. In narrower gaps those were 1.3%, 7% and 27%, the last mostly in a few cases. Cross-sections typically moved under twofold, but at worst by over 10⁵ (in Ge). By the later, fuller set of those repeats, about one in nine distances between the minima, and one in seven Huang–Rhys factors, moved by 10% or more. Searching 26 crossings in all coordinates changed their barriers by about 20% of their mean, and lowered 5 by over 0.1 eV. In a small cell, VASP's HSE06 repeated 172 sums of the two relaxation energies to 0.3% of their mean in the wider gaps, and to 0.5% in the narrower. In one more it ended in another electronic state, and was 55% higher. A barrier that rests on an extended curve is rough. Searching 61 defects again, with three times the random moves, found a lower state at 7 of their 183 stable charges (4%).", "definitions": "Q is the mass-weighted distance along the straight line from the higher charge's minimum (x = 0) to the lower's (x = 1). A charge's relaxation energy is its energy at the other's structure above its own minimum. Its phonon energy is from the cell's curvature along Q about that minimum, and its Huang–Rhys factor counts the phonons in its relaxation. A barrier on the curves is the least classical energy at which the two states meet, with the carrier at its band's edge. Tunnelling or a crossing off the line can make a real activation energy far lower, and a repulsive centre's field adds to it. Marcus's is (released − λ)²/4λ, for the mean relaxation energy λ, where the two are within twofold. A capture is inverted if it releases more than the final charge's relaxation energy. Light's energies are vertical ones, between the level and that band's edge. They're given where they lie in the gap and both charges keep the carrier on the defect, and don't show that it glows. A width is at half height, for a Gaussian. It takes one vibration along the line for all those in the cell, and so is narrower than they would give wherever soft and stiff ones both take part. A cross-section is for direct capture by many phonons alone, into one final structure, and is the coefficient over √(3kT/m), with the density-of-states mass. It leaves out capture through excited or hydrogen-like states, other vibrations, Auger capture and light, so a real one can be far larger. The carrier is taken to be in its band, though many oxides trap holes by themselves. A host's atom between the sites, with an empty site beside it, has sometimes just swung aside by about 1 Å, with its bonds whole. A small v is a vacancy.", "notes_with_values_in_HSE06_unless_they_name_another_method": ["In this host HSE06 traps a hole with no defect, about 0.11 eV from its band's edge. So a defect binds one only by as much as its level is deeper than that.", "Some of these results are doubtful; see the notes after them."], "band_gap_eV": {"HSE06": 5.72, "DD-r²SCAN": 6.58, "HISS": 6.58, "r²SCAN": 4.59}, "level_above_valence_band_eV": {"HSE06": 2.13, "DD-r²SCAN": 2.61, "HISS": 2.69, "r²SCAN": 1.42}, "distance_between_the_minima_u½Å": {"HSE06": 2.41, "DD-r²SCAN": 2.42, "HISS": 2.46, "r²SCAN": 2.36}, "longest_move_of_an_atom_Å": {"HSE06": 0.21, "DD-r²SCAN": 0.21, "HISS": 0.21, "r²SCAN": 0.21}, "part_of_each_relaxation_energy_from_ions_beyond_the_cell_eV": 0.28, "states": [{"charge": 3, "net_spin_μB": 1, "structure_in_HSE06": "A 3-fold site of O is empty, 2.00 Å from the S and 1.04 Å from the C. A 3-fold site of O is empty, 1.05 Å from the S and 2.29 Å from the C. The two empty sites are 2.83 Å apart. Of the host's other atoms, these have drawn together: Hf–O from 3.57 to 2.89 Å. Only an atom's twelve nearest neighbours are counted, and others may be as near as the last.", "relaxation_energy_eV": {"HSE06": 1.04, "DD-r²SCAN": 1.08, "HISS": 1.13, "r²SCAN": 0.97}, "phonon_energy_meV": {"HSE06": 34, "DD-r²SCAN": 34, "HISS": 34, "r²SCAN": 33}, "Huang_Rhys_factor": {"HSE06": 26.0, "DD-r²SCAN": 27.0, "HISS": 28.0, "r²SCAN": 24.0}}, {"charge": 2, "net_spin_μB": 0, "structure_in_HSE06": "One S lies between the sites, with 1 C at 1.83 Å, 4 Hf at 2.41 to 2.93 Å and 7 O at 2.56 to 3.04 Å. One C lies 0.85 Å from a 3-fold site of O, with 1 O at 1.49 Å, 1 S at 1.83 Å and 2 Hf at 2.16 to 2.30 Å. A 3-fold site of O is empty, 1.01 Å from the S and 2.37 Å from the C. Those two atoms are 1.83 Å apart. Only an atom's twelve nearest neighbours are counted, and others may be as near as the last.", "relaxation_energy_eV": {"HSE06": 1.07, "DD-r²SCAN": 1.12, "HISS": 1.16, "r²SCAN": 1.01}, "phonon_energy_meV": {"HSE06": 34, "DD-r²SCAN": 35, "HISS": 35, "r²SCAN": 33}, "Huang_Rhys_factor": {"HSE06": 27.0, "DD-r²SCAN": 27.0, "HISS": 28.0, "r²SCAN": 25.0}}], "electron_capture": {"reaction": "C_O–S_O(+3) + e⁻ → C_O–S_O(+2)", "centre": "attractive", "energy_released_eV": {"HSE06": 3.59, "DD-r²SCAN": 3.97, "HISS": 3.88, "r²SCAN": 3.17}, "Marcus's_barrier_eV": {"HSE06": 1.53, "DD-r²SCAN": 1.87, "HISS": 1.64, "r²SCAN": 1.19}, "emitted_light_eV": {"HSE06": 2.52, "DD-r²SCAN": 2.85, "HISS": 2.72, "r²SCAN": 2.16}, "its_width_at_0_K_eV": {"HSE06": 0.53, "DD-r²SCAN": 0.54, "HISS": 0.55, "r²SCAN": 0.51}, "absorbed_light_that_frees_the_carrier_eV": {"HSE06": 4.63, "DD-r²SCAN": 5.05, "HISS": 5.01, "r²SCAN": 4.14}, "doubts_on_the_cross_section": "In HSE06 the capture releases over three times its relaxation energy, where one vibration gives far too little, and other routes usually take over. An attractive centre often captures much faster through its hydrogen-like states.", "direct_multiphonon_cross_section_at_300_K_cm²": {"HSE06": "under 1e-24", "DD-r²SCAN": "under 1e-24", "HISS": "under 1e-24", "r²SCAN": 1e-24}, "in_HSE06": {"coupling_eV_per_u½Å": 0.0078, "coupling_taken_at": "C_O–S_O(+2)", "Sommerfeld_factor_at_300_K": 31.0}}, "hole_capture": {"reaction": "C_O–S_O(+2) + h⁺ → C_O–S_O(+3)", "centre": "repulsive", "energy_released_eV": {"HSE06": 2.13, "DD-r²SCAN": 2.61, "HISS": 2.69, "r²SCAN": 1.42}, "barrier_on_the_curves_eV": {"r²SCAN": 0.06}, "Marcus's_barrier_eV": {"HSE06": 0.28, "DD-r²SCAN": 0.52, "HISS": 0.52, "r²SCAN": 0.05}, "emitted_light_eV": {"HSE06": 1.09, "DD-r²SCAN": 1.53, "HISS": 1.56, "r²SCAN": 0.44}, "its_width_at_0_K_eV": {"HSE06": 0.51, "DD-r²SCAN": 0.52, "HISS": 0.53}, "absorbed_light_that_frees_the_carrier_eV": {"HSE06": 3.2, "DD-r²SCAN": 3.73, "HISS": 3.85, "r²SCAN": 2.43}, "doubts_on_the_cross_section": "With the coupling at C_O–S_O(+2) instead, HSE06 gives 1.8e-23 cm². A point charge overstates the repulsion of so heavy or weakly screened a carrier.", "direct_multiphonon_cross_section_at_300_K_cm²": {"HSE06": 3.7e-22, "DD-r²SCAN": 1.1e-24, "HISS": 1e-24, "r²SCAN": 1.4e-19}, "its_range_among_the_hybrids_in_decades": 2.6, "in_HSE06": {"coupling_eV_per_u½Å": 0.059, "coupling_taken_at": "C_O–S_O(+3)", "Sommerfeld_factor_at_300_K": 6.9e-06, "coefficient_at_300_K_cm³_per_s": 2.4e-15, "cross_section_cm²": {"150 K": 2.6e-24, "450 K": 7.3e-21}, "its_activation_energy_near_300_K_eV": 0.19}}, "agreement_between_methods": {"the_level_lies": {"in the gap's lower half": "HSE06, DD-r²SCAN, HISS and r²SCAN"}, "the_lower_barrier_on_the_curves_is": {"the hole's": "HSE06, DD-r²SCAN, HISS and r²SCAN"}, "the_electron's_capture_is": {"inverted": "HSE06, DD-r²SCAN, HISS and r²SCAN"}, "the_hole's_capture_is": {"inverted": "HSE06, DD-r²SCAN, HISS and r²SCAN"}, "range_of_λ_among_the_hybrids_as_percent_of_its_mean": 8}, "atoms_in_HSE06": {"orbital_that_takes_the_carrier": "By Löwdin's projections at x = 0.5 and one k-point, which can make like atoms differ, it has 42% on C1 (mostly p), 16% on Hf5 (mostly d), 10% on S1 (mostly p) and 9% on O1 (mostly p), and 1% on the half of the atoms that is furthest from the defect.", "bonds_and_near_distances_that_change_most_Å_from_+3_to_+2": ["Hf5–C1 2.302 → 2.159", "Hf5–O9 2.887 → 3.009", "O1–C1 1.383 → 1.494", "Hf3–S1 2.861 → 2.757", "Hf5–O8 2.021 → 2.085", "Hf6–O1 2.279 → 2.218"], "columns": "atom | place at x = 0, in Å from the defect's middle | move to x = 1, in Å | moments at x = 0 and 1, in μB | Bader charges likewise", "nearest_atoms": ["S1 | -0.30 0.68 0.33 | -0.04 0.03 -0.04 | 0.12 0.00 | -0.66 -0.80", "C1 | 0.18 -0.86 -0.43 | 0.10 -0.05 0.17 | 0.40 0.00 | -0.04 -0.45", "O1 | 0.60 -0.57 -1.71 | -0.01 -0.05 0.03 | 0.13 0.00 | -1.28 -1.24", "Hf1 | -1.52 -2.36 0.20 | 0.04 0.03 -0.02 | 0.04 0.00 | 2.72 2.70", "Hf2 | 1.13 -1.91 2.53 | 0.00 0.02 -0.05 | 0.01 0.00 | 2.76 2.76", "Hf3 | -1.10 0.74 -2.42 | 0.04 -0.04 0.05 | 0.01 0.00 | 2.72 2.73", "Hf4 | -1.51 3.07 0.36 | 0.00 -0.01 0.00 | 0.01 0.00 | 2.73 2.72", "Hf5 | 2.06 0.43 -0.12 | -0.05 -0.05 0.03 | 0.13 0.00 | 2.57 2.51", "O2 | -0.61 -2.85 2.04 | 0.00 -0.01 0.00 | 0.00 0.00 | -1.37 -1.37", "O3 | -2.40 1.91 -1.33 | -0.02 0.00 -0.01 | 0.01 0.00 | -1.40 -1.41", "O4 | -2.15 -0.85 -1.20 | -0.02 0.00 -0.01 | 0.03 0.00 | -1.38 -1.39", "O5 | 2.62 -0.75 1.46 | 0.07 0.00 0.03 | 0.01 0.00 | -1.41 -1.41", "O6 | -0.74 2.41 2.27 | -0.03 0.04 0.04 | 0.00 0.00 | -1.35 -1.35", "O7 | 0.24 2.13 -2.97 | 0.01 -0.01 0.00 | 0.00 0.00 | -1.37 -1.37", "O8 | 2.63 1.86 -1.43 | 0.00 0.00 0.01 | 0.01 0.00 | -1.39 -1.40", "Hf6 | 2.02 -1.95 -2.83 | -0.03 0.03 0.03 | 0.01 0.00 | 2.79 2.79", "O9 | 4.79 1.32 -0.41 | 0.04 0.03 -0.01 | 0.00 0.00 | -1.37 -1.37"]}, "curves_in_HSE06": {"columns": "x | Q in u½Å | the cell's energy in eV above its own minimum, of C_O–S_O(+3) | of C_O–S_O(+2). Brackets mark a point that the curve leaves out, as one charge's electrons are changing their state there or before it, and a dash one that wasn't obtained.", "points": ["-1.82 | -4.39 | 2.581 | (5.751)", "-1.33 | -3.20 | 1.395 | 4.078", "-0.87 | -2.10 | 0.601 | 2.693", "-0.43 | -1.02 | 0.143 | 1.584", "0.00 | 0.00 | 0.000 | 0.786", "0.25 | 0.60 | 0.048 | 0.444", "0.50 | 1.20 | 0.191 | 0.198", "0.75 | 1.80 | 0.426 | 0.050", "1.00 | 2.41 | 0.751 | 0.000", "1.42 | 3.42 | 1.489 | 0.141", "1.87 | 4.49 | 2.518 | 0.601", "2.32 | 5.58 | (3.780) | 1.400", "2.80 | 6.73 | – | 2.599"]}, "host_crystal": {"primitive_cell_Å": ["5.1136 0.0000 -0.0068", "0.0000 5.1816 0.0000", "-0.8647 0.0000 5.2237"], "supercell_matrix": [[-1, 2, -1], [1, 2, 1], [2, -1, -1]], "nearest_image_Å": 12.4, "means_over_directions_in_r²SCAN": {"optical_permittivity": 4.55, "static_permittivity": 17.6, "mean_longitudinal_optical_phonon_meV": 83}, "masses_of_one_band_and_valley_in_HSE06": {"electron": {"density_of_states": 1.6, "harmonic_mean": 1.3}, "hole": {"density_of_states": 3.1, "harmonic_mean": 2.7}}}, "notes_on_the_results": {"notes_with_values_in_HSE06_unless_they_name_another_method": ["In C_O–S_O(+3), S has left its site.", "In C_O–S_O(+3), C has left its site.", "C_O–S_O(+3) is never the lowest charge (a negative U), by at least 0.37 eV: +4 and +2 are equal at 2.50 eV from the valence band's edge.", "In C_O–S_O(+2), S has left its site."]}, "run_times": ["HSE06 relaxation and search for lower electronic states in our DFT code, 3 runs (144 atoms): 33 to 36 s each on one H100.", "HSE06 in our DFT code: both charges' relaxations, the points of both curves, and the searches for lower electronic states (144 atoms): 231 s on one H100.", "HSE06 relaxation of the perfect supercell, and band edges in the primitive cell, in our DFT code (144 atoms): 19 s on one H200.", "HSE06 electron–phonon couplings with the band edges in our DFT code (144 atoms): 169 s on one H100.", "DD-r²SCAN in our DFT code: both charges' relaxations, the points of both curves, and the searches for lower electronic states (144 atoms): 304 s on one H100.", "DD-r²SCAN relaxation of the perfect supercell, and band edges in the primitive cell, in our DFT code (144 atoms): 17 s on one H200.", "HISS in our DFT code: both charges' relaxations, the points of both curves, and the searches for lower electronic states (144 atoms): 297 s on one H100.", "HISS relaxation of the perfect supercell, and band edges in the primitive cell, in our DFT code (144 atoms): 49 s on one H200.", "r²SCAN in our DFT code: both charges' relaxations, the points of both curves, and the searches for lower electronic states (144 atoms): 1,133 s on 32 vCPUs (Intel Xeon 6975P-C).", "r²SCAN relaxation of the perfect supercell, and band edges in the primitive cell, in our DFT code (144 atoms): 20 s on 32 vCPUs (AMD EPYC)."]}